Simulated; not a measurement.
{"subject": "Diffusion of Zr along the coincidence interface of Ru(0001) with Si-terminated 3C-SiC(111)", "series": ["Solutes and the host's own atoms diffusing along the coincidence interface of Ru(0001) with Si-terminated 3C-SiC(111), in which the moving element changes", "Diffusion of Zr along interfaces of Ru (hcp), in which the liner or cap changes"], "method": "Plane-wave PAW r²SCAN, at a cutoff of 450 eV, with no spin–orbit coupling, zero-point energy, tunnelling or entropy. The periodic cell has 156 sites and one defect, 9.4 Å from its images. Its size is fixed, as are the atoms at its second interface, 14.8 Å away through the Ru and 10.3 Å on the other side. The perfect crystal's cell has 96 sites, and meshes that are about as dense. A learned potential proposed the defect's forms and the hops between them, some of several atoms at once, from 4.5 Å into the Ru, where heights are negative, to 1.0 Å beyond the interface. The guest wasn't tried on the sites of the SiC or inside that, where it may lie lower. An optimiser of ours then relaxed on r²SCAN's forces the forms that might be lowest, and the forms and saddles of the lowest routes, aiming at 0.03 eV/Å, on 6 k-points and with a Gaussian smearing of 0.25 eV. Those runs had no spin. It passed by those of the host's hops that the potential, corrected by the case's DFT results, put about 0.3 eV or more under their route's top. Hops in which atoms pass from site to site in a ring round the cell were left out. Each relaxed hop was traced from end to end, in steps that move no atom by more than about 1 Å, so a short one may have no points but its ends and its top. No frequencies were calculated. Each energy is a single point on 31 k-points, with a search for lower electronic states, extrapolated from a smearing of 0.15 eV. There the program solves a few k-points and interpolates to the rest, and the search's trials take a coarser mesh. The other methods are such single points on r²SCAN's deciding structures, on 31 k-points, scaled to their own volume of Ru: PBEsol (390 eV, lengths × 0.9954) and RPBE (390 eV, lengths × 1.0116). Lengths, charges and moments are r²SCAN's. A route is a chain of hops that carries Zr on without end, at least partly along the named direction, and its migration barrier is its highest point over that defect's lowest form. A guest and its vacancy or extra atom travel together, within about half the cell's width, so routes on which they part are left out. Each activation energy counts from the lowest state in its own cell, so where the interface binds the mover it can have a higher one than the crystal and still carry more. An activation energy adds the cost of forming that defect from the lowest state of Zr in the same cell, with the host's atoms taken from or given to the perfect crystal.", "known_errors": "In random cases without a gap, a second search, twice as hard and on another potential, changed the easiest direction's value by 0.03 eV on average (2% of the mean value), and by over 0.1 eV in 4 of 32, and the other direction's by 0.02 eV on average (1% of the mean value), and by over 0.1 eV in 3 of 32. In tests, mostly of metals' grain boundaries, a new search in a cell of about twice the area changed the easiest direction's value by 0.15 eV on average (8% of the mean value), and by over 0.1 eV in 7 of 12, and the other direction's by 0.13 eV on average (6% of the mean value), and by over 0.1 eV in 3 of 11. One ordered boundary or interface at 0 K isn't a real one, which is more disordered and has many routes.", "lab_check": "This sort missed its lab check, of activation energies along wires' interfaces. Differences between liners or caps were off by 0.39 eV, or 128% of their measured size. Real liners and caps are often amorphous, and ours are crystals.", "clean_interface": {"method": "r²SCAN", "surface_cells_of_wire_and_partner": [4, 3], "angle_between_their_shortest_lattice_vectors_deg": 30.0, "wire_strain_percent": 0, "partner_principal_strains_percent": [1.4, 1.4], "wire_thickness_A": 14.8, "partner_thickness_A": 10.3, "wire_atoms_in_a_full_layer": 12, "wire_atoms_added_at_the_interface": 0, "wires_outer_layers": [{"atoms": 12, "spacing_from_the_partners_first_layer_A": 2.27}], "pairs_across_the_interface": {"Ru-C": {"shortest_A": 2.71}, "Ru-Si": {"shortest_A": 2.44, "within_3.08_A": {"pairs_per_nm2": 23.7, "mean_A": 2.65}}}, "work_of_separation_J_m2": 4.11, "work_of_parting_one_layer_within_the_wire_J_m2": 5.15, "found_by": "learned potentials' searches over translations and the number of the wire's atoms, with the lowest forms relaxed in r²SCAN. The orientation and termination were chosen, and the interface was kept sharp."}, "in_the_perfect_crystal": [{"defect": "Zr on a site", "searched": {"PET-MAD": {"starts": 5, "forms": 1}, "r²SCAN": {"forms": 1}}, "forms": [{"form": "A", "Zr": {"neighbours_A": {"Ru": [2.71, 2.71, 2.71, 2.71, 2.71, 2.71, 2.76, 2.76, 2.76, 2.77, 2.77, 2.77]}, "next_atom_beyond_those_A": 3.77, "Voronoi_volume_A3": 14.5, "from_the_nearest_Ru_site_A": 0.0, "Bader_charge_e": 1.58}, "over_the_lowest_form_eV": {"r²SCAN": 0.0}}], "lowest_form_over_the_lowest_state_of_Zr_here_eV": {"r²SCAN": 0.0, "PBEsol": 0.0, "RPBE": 0.0}}, {"defect": "Zr in place of Ru, with one Ru vacancy", "searched": {"PET-MAD": {"starts": 40, "forms": 10, "paths": 38}, "r²SCAN": {"forms": 4, "paths": 3}}, "forms": [{"form": "A", "Zr": {"neighbours_A": {"Ru": [2.63, 2.63, 2.66, 2.66, 2.77, 2.77, 2.81, 2.89, 2.89, 2.89, 2.89]}, "next_atom_beyond_those_A": 3.56, "Voronoi_volume_A3": 16.4, "from_the_nearest_Ru_site_A": 0.29, "Bader_charge_e": 1.59}, "emptiest_Ru_site_before_it_was_emptied": {"neighbours_A": {"Ru": [2.64, 2.64, 2.64, 2.64, 2.64, 2.64, 2.7, 2.7, 2.7, 2.7, 2.7, 2.7]}, "next_atom_beyond_those_A": 3.78, "Voronoi_volume_A3": 13.5}, "nearest_atom_to_that_site_now_A": 2.35, "Zr_to_that_A": 2.35, "over_the_lowest_form_eV": {"r²SCAN": 0.0}}, {"form": "B", "Zr": {"neighbours_A": {"Ru": [2.65, 2.65, 2.68, 2.7, 2.72, 2.72, 2.81, 2.81, 2.86, 2.86, 2.99]}, "next_atom_beyond_those_A": 3.56, "Voronoi_volume_A3": 16.2, "from_the_nearest_Ru_site_A": 0.24, "Bader_charge_e": 1.58}, "emptiest_Ru_site_before_it_was_emptied": {"neighbours_A": {"Ru": [2.64, 2.64, 2.64, 2.64, 2.64, 2.64, 2.7, 2.7, 2.7, 2.7, 2.7, 2.7]}, "next_atom_beyond_those_A": 3.78, "Voronoi_volume_A3": 13.5}, "nearest_atom_to_that_site_now_A": 2.46, "Zr_to_that_A": 2.46, "over_the_lowest_form_eV": {"r²SCAN": 0.1}}, {"form": "C", "Zr": {"neighbours_A": {"Ru": [2.71, 2.71, 2.71, 2.71, 2.71, 2.72, 2.76, 2.76, 2.77, 2.77, 2.77, 2.77]}, "next_atom_beyond_those_A": 3.77, "Voronoi_volume_A3": 14.5, "from_the_nearest_Ru_site_A": 0.01, "Bader_charge_e": 1.57}, "emptiest_Ru_site_before_it_was_emptied": {"neighbours_A": {"Ru": [2.64, 2.64, 2.64, 2.64, 2.64, 2.64, 2.7, 2.7, 2.7, 2.7, 2.7, 2.7]}, "next_atom_beyond_those_A": 3.78, "Voronoi_volume_A3": 13.5}, "nearest_atom_to_that_site_now_A": 2.61, "Zr_to_that_A": 4.68, "over_the_lowest_form_eV": {"r²SCAN": 0.42}}], "lowest_form_over_the_lowest_state_of_Zr_here_eV": {"r²SCAN": 2.4, "PBEsol": 2.6, "RPBE": 2.27}, "main_hops": [{"hop": 1, "between_forms": ["B", "B"], "atoms_that_move_A": [["Zr", 2.22]], "Zr_at_the_top": {"neighbours_A": {"Ru": [2.48, 2.5, 2.51, 2.54, 2.94, 2.94, 2.94, 2.94]}, "next_atom_beyond_those_A": 3.5, "Voronoi_volume_A3": 17.7, "Bader_charge_e": 1.56}, "top_over_its_two_ends_eV": {"r²SCAN": [0.84, 0.84]}, "top_over_the_lowest_form_eV": {"r²SCAN": 0.94}}, {"hop": 2, "between_forms": ["B", "one that isn't listed"], "atoms_that_move_A": [["Ru", 2.63]], "Ru_at_the_top": {"neighbours_A": {"Ru": [2.4, 2.45, 2.45, 2.55, 2.8, 2.8, 2.89, 2.89]}, "next_atom_beyond_those_A": 3.32, "Voronoi_volume_A3": 16.8, "Bader_charge_e": 0.03}, "top_over_the_lowest_form_eV": {"r²SCAN": 2.29}}, {"hop": 3, "between_forms": ["B", "C"], "atoms_that_move_A": [["Ru", 2.6]], "Ru_at_the_top": {"neighbours_A": {"Ru": [2.39, 2.44, 2.44, 2.56, 2.81, 2.81, 2.82, 2.82]}, "next_atom_beyond_those_A": 3.44, "Voronoi_volume_A3": 16.7, "Bader_charge_e": 0.03}, "top_over_its_two_ends_eV": {"r²SCAN": [2.26, 1.94]}, "top_over_the_lowest_form_eV": {"r²SCAN": 2.35}}], "lowest_route_in_any_direction": {"hops_in_a_repeat": 6, "repeat_A": 2.7, "highest_hop": 3, "migration_barrier_eV": {"r²SCAN": 2.35, "PBEsol": 2.42, "RPBE": 2.16}}}, {"defect": "Zr as an interstitial, or on a site beside an interstitial Ru atom", "not_calculated": "The learned potential put this defect's forms, and any routes that it found, over 1 eV above another's."}], "at_the_interface": [{"defect": "Zr on a site", "searched": {"PET-OMAD": {"starts": 20, "forms": 4}, "r²SCAN": {"forms": 1}}, "forms": [{"form": "A", "Zr": {"height_A": -0.82, "neighbours_A": {"C": [2.46], "Ru": [2.72, 2.72, 2.72, 2.82, 2.82, 2.83, 2.92, 2.92, 2.92], "Si": [2.78, 2.78, 2.78]}, "next_atom_beyond_those_A": 3.93, "Voronoi_volume_A3": 15.1, "from_the_nearest_Ru_site_A": 0.21, "Bader_charge_e": 1.64}, "over_the_lowest_form_eV": {"r²SCAN": 0.0}}], "lowest_form_over_the_lowest_state_of_Zr_here_eV": {"r²SCAN": 0.0, "PBEsol": 0.0, "RPBE": 0.0}}, {"defect": "Zr in place of Ru, with one Ru vacancy", "searched": {"PET-OMAD": {"starts": 88, "forms": 57, "paths": 243}, "r²SCAN": {"forms": 6, "paths": 5, "further_tops_looked_at": 2}}, "forms": [{"form": "A", "Zr": {"height_A": -0.86, "neighbours_A": {"C": [2.49], "Ru": [2.71, 2.71, 2.8, 2.85, 2.86, 2.86, 2.87, 2.91], "Si": [2.79, 2.79, 2.8]}, "next_atom_beyond_those_A": 3.81, "Voronoi_volume_A3": 16.6, "from_the_nearest_Ru_site_A": 0.17, "Bader_charge_e": 1.65}, "emptiest_Ru_site_before_it_was_emptied": {"height_A": -1.17, "neighbours_A": {"Si": [2.44], "Ru": [2.56, 2.59, 2.61, 2.67, 2.69, 2.69, 2.72, 2.72, 2.75]}, "next_atom_beyond_those_A": 3.34, "Voronoi_volume_A3": 14.2}, "nearest_atom_to_that_site_now_A": 2.45, "Zr_to_that_A": 2.73, "over_the_lowest_form_eV": {"r²SCAN": 0.0}}, {"form": "B", "Zr": {"height_A": -1.05, "neighbours_A": {"Ru": [2.59, 2.66, 2.67, 2.74, 2.86, 2.9, 2.91, 3.15], "Si": [2.66, 2.96], "C": [2.95]}, "next_atom_beyond_those_A": 3.4, "Voronoi_volume_A3": 17.1, "from_the_nearest_Ru_site_A": 0.48, "Bader_charge_e": 1.55}, "emptiest_Ru_site_before_it_was_emptied": {"height_A": -1.17, "neighbours_A": {"Si": [2.44], "Ru": [2.56, 2.59, 2.61, 2.67, 2.69, 2.69, 2.72, 2.72, 2.75]}, "next_atom_beyond_those_A": 3.34, "Voronoi_volume_A3": 14.2}, "nearest_atom_to_that_site_now_A": 2.26, "Zr_to_that_A": 2.26, "over_the_lowest_form_eV": {"r²SCAN": 1.0}}, {"form": "C", "Zr": {"height_A": -1.1, "neighbours_A": {"Ru": [2.64, 2.66, 2.69, 2.76, 2.76, 2.81, 2.88, 2.88], "Si": [2.65, 3.19, 3.28], "C": [3.15]}, "next_atom_beyond_those_A": 3.36, "Voronoi_volume_A3": 17.0, "from_the_nearest_Ru_site_A": 0.17, "Bader_charge_e": 1.55}, "emptiest_Ru_site_before_it_was_emptied": {"height_A": -1.17, "neighbours_A": {"Si": [2.44], "Ru": [2.56, 2.59, 2.61, 2.67, 2.69, 2.69, 2.72, 2.72, 2.75]}, "next_atom_beyond_those_A": 3.34, "Voronoi_volume_A3": 14.2}, "nearest_atom_to_that_site_now_A": 2.39, "Zr_to_that_A": 2.64, "over_the_lowest_form_eV": {"r²SCAN": 1.31}}], "lowest_form_over_the_lowest_state_of_Zr_here_eV": {"r²SCAN": 1.87, "PBEsol": 2.0, "RPBE": 1.79}, "main_hops": [{"hop": 1, "between_forms": ["B", "C"], "atoms_that_move_A": [["Zr", 2.17]], "Zr_at_the_top": {"height_A": -1.03, "neighbours_A": {"Ru": [2.48, 2.53, 2.61, 2.8, 3.08], "Si": [2.66, 3.04, 3.09], "C": [2.75]}, "next_atom_beyond_those_A": 3.2, "Voronoi_volume_A3": 18.0, "Bader_charge_e": 1.57}, "top_over_its_two_ends_eV": {"r²SCAN": [0.66, 0.36]}, "top_over_the_lowest_form_eV": {"r²SCAN": 1.67}}, {"hop": 2, "between_forms": ["B", "C"], "atoms_that_move_A": [["Ru", 2.93]], "Ru_at_the_top": {"height_A": -0.66, "neighbours_A": {"Si": [2.34, 2.65, 2.79], "C": [2.42], "Zr": [2.58], "Ru": [2.62, 2.68]}, "next_atom_beyond_those_A": 3.02, "Voronoi_volume_A3": 17.0, "Bader_charge_e": -0.43}, "top_over_its_two_ends_eV": {"r²SCAN": [1.99, 1.69]}, "top_over_the_lowest_form_eV": {"r²SCAN": 3.0}}], "lowest_route_along_[2-1-10]": {"hops_in_a_repeat": 14, "repeat_A": {"[2-1-10]": 2.7, "[01-10]": 4.68}, "highest_hop": 2, "migration_barrier_eV": {"r²SCAN": 3.0, "PBEsol": 2.9, "RPBE": 2.82}}, "lowest_route_along_[01-10]": {"hops_in_a_repeat": 14, "repeat_A": {"[2-1-10]": 2.7, "[01-10]": 4.68}, "highest_hop": 2, "migration_barrier_eV": {"r²SCAN": 3.0, "PBEsol": 2.9, "RPBE": 2.82}}}, {"defect": "Zr as an interstitial, or on a site beside an interstitial Ru atom", "not_calculated": "The learned potential put this defect's forms, and any routes that it found, over 1 eV above another's."}], "result": {"in the perfect crystal": {"carried_in_r²SCAN_by": "Zr in place of Ru, with one Ru vacancy", "activation_energy_eV": {"r²SCAN": 4.75, "PBEsol": 5.02, "RPBE": 4.43}}, "along [2-1-10]": {"carried_in_r²SCAN_by": "Zr in place of Ru, with one Ru vacancy", "activation_energy_eV": {"r²SCAN": 4.87, "PBEsol": 4.9, "RPBE": 4.61}}, "along [01-10]": {"carried_in_r²SCAN_by": "Zr in place of Ru, with one Ru vacancy", "activation_energy_eV": {"r²SCAN": 4.87, "PBEsol": 4.9, "RPBE": 4.61}}, "segregation_energy_eV_negative_if_bound": {"r²SCAN": -1.63, "PBEsol": -1.63, "RPBE": -1.52}, "easiest_top_over_the_lowest_state_in_the_perfect_crystal_eV": {"r²SCAN": 3.24, "PBEsol": 3.27, "RPBE": 3.09}, "easiest_direction_less_the_perfect_crystal_eV": {"r²SCAN": 0.12, "PBEsol": -0.12, "RPBE": 0.18}, "agreement": "The methods disagree on the sign. In PBEsol the activation energy is lower along the interface. In r²SCAN and RPBE the activation energy is higher along the interface. They span 0.30 eV, or 167% of the largest.", "with_the_segregation_energy_counted": {"about": "That difference plus the segregation energy is the change in the activation energy of the flux of Zr, while it's dilute and in equilibrium with the perfect crystal. A strongly bound one soon fills its sites, and then gains less.", "easiest_direction_less_the_perfect_crystal_eV": {"r²SCAN": -1.51, "PBEsol": -1.75, "RPBE": -1.33}, "agreement": "The methods agree on the sign. In r²SCAN, PBEsol and RPBE that flux has a lower activation energy along the interface. They span 0.42 eV, or 24% of the largest."}, "log10_rates": {"about": "The common logarithm of (kT/h) exp(−E/kT), per second, with that activation energy as E. The prefactor is assumed, and entropies and correlation are left out, so it may be off by a few powers of ten.", "at_100_C": {"easiest direction": {"r²SCAN": -52.9, "PBEsol": -53.3, "RPBE": -49.4, "spread": 3.9}, "perfect crystal": {"r²SCAN": -51.3, "PBEsol": -54.9, "RPBE": -46.9, "spread": 8.0}}, "at_400_C": {"easiest direction": {"r²SCAN": -23.3, "PBEsol": -23.5, "RPBE": -21.4, "spread": 2.1}, "perfect crystal": {"r²SCAN": -22.4, "PBEsol": -24.4, "RPBE": -20.0, "spread": 4.4}}}}, "structures": {"of": "Zr in place of Ru, with one Ru vacancy, at the interface, relaxed in r²SCAN", "cell_A": [[8.1126, 4.6838, 0.0], [-8.1126, 4.6838, 0.0], [0.0, 0.0, 25.0647]], "interface_at_z_A": 12.53, "symbols": "Si Si Si C C C Si Si Si C C C Si Si Si C C C Ru Ru Ru Ru Ru Ru Ru Ru Ru Ru Ru Ru Si Si Si C C C Si Si Si C C C Si Si Si C C C Si Si Si C C C Si Si Si C C C Si Si Si C C C Si Si Si C C C Si Si Si C C C Si Si Si C C C Ru Ru Ru Ru Ru Ru Ru Ru Ru Ru Ru Ru Ru Ru Ru Ru Ru Ru Ru Ru Ru Ru Ru Ru Ru Ru Ru Ru Ru Ru Ru Ru Ru Ru Ru Ru Ru Ru Ru Ru Ru Ru Ru Ru Ru Ru Ru Ru Ru Ru Ru Ru Ru Ru Ru Ru Ru Ru Ru Ru Ru Ru Ru Ru Ru Ru Ru Ru Ru Ru Zr", "lowest_form_A": [[2.74, 1.61, 21.24], [0.05, 0.05, 21.24], [0.04, 3.16, 21.24], [-1.76, 3.17, 21.89], [0.94, 1.61, 21.71], [3.65, 0.05, 21.92], [0.03, 6.3, 21.24], [-2.66, 4.74, 21.24], [-2.66, 7.84, 21.24], [-4.46, 7.85, 21.89], [-1.76, 6.29, 21.71], [0.94, 4.73, 21.92], [5.44, 6.3, 21.24], [2.75, 4.74, 21.24], [2.75, 7.84, 21.24], [0.94, 7.85, 21.89], [3.65, 6.29, 21.71], [6.35, 4.73, 21.92], [-0.41, 3.94, 23.75], [0.94, 1.61, 23.8], [3.64, 1.61, 23.75], [2.3, 3.95, 23.75], [-3.11, 8.63, 23.75], [-1.76, 6.29, 23.8], [0.94, 6.29, 23.75], [-0.4, 8.64, 23.75], [2.3, 8.63, 23.75], [3.65, 6.29, 23.8], [6.34, 6.29, 23.75], [5.0, 8.64, 23.75], [2.89, 1.62, 13.68], [-2.68, 4.7, 13.66], [-0.0, 3.31, 13.69], [-1.75, 3.21, 14.39], [0.96, 1.63, 14.16], [3.68, 0.07, 14.4], [3.66, 0.07, 16.25], [-1.75, 3.19, 16.24], [0.96, 1.63, 16.14], [-0.83, 1.63, 16.83], [1.85, 0.08, 16.82], [1.86, 3.18, 16.81], [1.85, 3.17, 18.71], [-0.84, 1.62, 18.72], [1.84, 0.07, 18.72], [0.04, 0.04, 19.34], [0.04, 3.2, 19.33], [2.77, 1.62, 19.33], [0.12, 6.32, 13.66], [-5.33, 9.48, 13.62], [-2.65, 7.93, 13.66], [-4.44, 7.92, 14.32], [-1.74, 6.31, 14.21], [1.0, 4.77, 14.34], [0.98, 4.76, 16.21], [-4.45, 7.89, 16.2], [-1.75, 6.31, 16.17], [-3.54, 6.32, 16.82], [-0.84, 4.77, 16.82], [-0.85, 7.86, 16.84], [-0.86, 7.86, 18.72], [-3.55, 6.31, 18.72], [-0.85, 4.75, 18.72], [-2.66, 4.73, 19.33], [-2.66, 7.88, 19.34], [0.07, 6.3, 19.34], [5.55, 6.32, 13.68], [-0.01, 9.33, 13.69], [2.73, 7.95, 13.68], [0.96, 7.86, 14.39], [3.69, 6.36, 14.23], [6.36, 4.75, 14.4], [6.36, 4.75, 16.25], [0.96, 7.87, 16.24], [3.67, 6.32, 16.18], [1.88, 6.31, 16.83], [4.55, 4.77, 16.83], [4.56, 7.87, 16.84], [4.55, 7.86, 18.73], [1.86, 6.3, 18.72], [4.55, 4.75, 18.72], [2.74, 4.72, 19.33], [2.74, 7.88, 19.34], [5.48, 6.3, 19.34], [0.94, 0.03, 0.77], [-0.42, 2.38, 0.77], [2.3, 2.39, 0.76], [3.64, 0.04, 0.78], [-0.42, 3.94, 2.9], [0.93, 1.59, 2.92], [3.64, 1.59, 2.9], [2.28, 3.94, 2.9], [-0.43, 2.37, 5.05], [0.92, 0.02, 5.04], [3.63, 0.02, 5.06], [2.28, 2.37, 5.03], [0.93, 1.58, 7.18], [-0.43, 3.94, 7.18], [2.27, 3.93, 7.17], [3.63, 1.58, 7.17], [-0.42, 2.37, 9.26], [0.91, 0.01, 9.26], [3.6, 0.0, 9.29], [2.3, 2.37, 9.26], [-0.47, 3.92, 11.36], [3.65, 1.53, 11.35], [-1.76, 4.71, 0.77], [-3.13, 7.07, 0.77], [-0.4, 7.07, 0.77], [0.94, 4.72, 0.77], [-3.12, 8.62, 2.89], [-1.77, 6.28, 2.91], [0.93, 6.28, 2.89], [-0.42, 8.62, 2.89], [-3.13, 7.06, 5.05], [-1.78, 4.71, 5.03], [0.92, 4.71, 5.06], [-0.42, 7.05, 5.04], [-1.78, 6.27, 7.19], [-3.15, 8.62, 7.19], [-0.44, 8.6, 7.18], [0.93, 6.25, 7.18], [-3.14, 7.06, 9.3], [-1.82, 4.71, 9.28], [0.93, 4.64, 9.32], [-0.43, 7.02, 9.29], [-1.8, 6.27, 11.49], [-3.1, 8.59, 11.36], [-0.43, 8.59, 11.37], [0.87, 6.24, 11.36], [3.64, 4.71, 0.76], [2.28, 7.07, 0.77], [5.0, 7.07, 0.77], [6.35, 4.72, 0.77], [2.29, 8.62, 2.89], [3.64, 6.28, 2.91], [6.34, 6.28, 2.89], [4.99, 8.62, 2.89], [2.28, 7.04, 5.05], [3.63, 4.71, 5.03], [6.34, 4.71, 5.06], [4.98, 7.05, 5.03], [3.62, 6.24, 7.2], [2.27, 8.6, 7.17], [4.97, 8.59, 7.18], [6.33, 6.26, 7.17], [2.28, 6.99, 9.31], [3.58, 4.69, 9.33], [6.34, 4.7, 9.31], [4.96, 7.03, 9.28], [3.56, 6.2, 11.62], [2.31, 8.52, 11.35], [4.99, 8.63, 11.36], [6.23, 6.26, 11.34], [0.96, 1.64, 11.67]], "top_of_the_easiest_route_A": [[2.74, 1.61, 21.24], [0.05, 0.05, 21.24], [0.04, 3.16, 21.24], [-1.76, 3.17, 21.89], [0.94, 1.61, 21.71], [3.65, 0.05, 21.92], [0.03, 6.3, 21.24], [-2.66, 4.74, 21.24], [-2.66, 7.84, 21.24], [-4.46, 7.85, 21.89], [-1.76, 6.29, 21.71], [0.94, 4.73, 21.92], [5.44, 6.3, 21.24], [2.75, 4.74, 21.24], [2.75, 7.84, 21.24], [0.94, 7.85, 21.89], [3.65, 6.29, 21.71], [6.35, 4.73, 21.92], [-0.41, 3.94, 23.75], [0.94, 1.61, 23.8], [3.64, 1.61, 23.75], [2.3, 3.95, 23.75], [-3.11, 8.63, 23.75], [-1.76, 6.29, 23.8], [0.94, 6.29, 23.75], [-0.4, 8.64, 23.75], [2.3, 8.63, 23.75], [3.65, 6.29, 23.8], [6.34, 6.29, 23.75], [5.0, 8.64, 23.75], [2.79, 1.5, 13.64], [-2.7, 4.6, 13.55], [-0.01, 2.95, 13.77], [-1.83, 3.02, 14.26], [0.95, 1.43, 14.27], [3.65, -0.07, 14.29], [3.63, -0.04, 16.18], [-1.82, 3.07, 16.17], [0.93, 1.51, 16.2], [-0.88, 1.54, 16.8], [1.83, -0.03, 16.82], [1.8, 3.09, 16.81], [1.82, 3.12, 18.71], [-0.87, 1.57, 18.71], [1.83, 0.01, 18.72], [0.02, -0.0, 19.32], [0.02, 3.15, 19.32], [2.75, 1.57, 19.33], [0.05, 6.25, 13.67], [-5.45, 9.26, 13.65], [-2.76, 7.84, 13.65], [-4.52, 7.75, 14.37], [-1.8, 6.21, 14.18], [0.84, 4.59, 14.29], [0.88, 4.64, 16.19], [-4.5, 7.78, 16.22], [-1.8, 6.22, 16.15], [-3.58, 6.22, 16.81], [-0.92, 4.66, 16.78], [-0.9, 7.76, 16.82], [-0.88, 7.8, 18.72], [-3.57, 6.25, 18.71], [-0.89, 4.69, 18.7], [-2.69, 4.68, 19.33], [-2.69, 7.83, 19.33], [0.04, 6.24, 19.32], [5.35, 6.06, 13.69], [-0.02, 9.24, 13.68], [2.68, 7.77, 13.62], [0.92, 7.76, 14.38], [3.55, 6.16, 14.28], [6.32, 4.62, 14.39], [6.32, 4.65, 16.24], [0.92, 7.77, 16.24], [3.59, 6.2, 16.19], [1.8, 6.2, 16.82], [4.51, 4.67, 16.84], [4.51, 7.76, 16.81], [4.53, 7.8, 18.71], [1.83, 6.24, 18.72], [4.52, 4.69, 18.72], [2.72, 4.68, 19.34], [2.72, 7.82, 19.32], [5.45, 6.25, 19.33], [0.96, 0.06, 0.77], [-0.41, 2.42, 0.76], [2.31, 2.42, 0.77], [3.66, 0.07, 0.77], [-0.39, 4.0, 2.91], [0.96, 1.66, 2.92], [3.67, 1.66, 2.9], [2.32, 4.0, 2.9], [-0.38, 2.47, 5.06], [0.97, 0.12, 5.06], [3.68, 0.13, 5.06], [2.33, 2.46, 5.05], [0.98, 1.72, 7.21], [-0.37, 4.05, 7.22], [2.36, 4.04, 7.18], [3.69, 1.73, 7.2], [-0.41, 2.5, 9.34], [0.98, 0.21, 9.32], [3.74, 0.2, 9.3], [2.3, 2.51, 9.33], [0.99, 1.75, 11.69], [2.53, 4.11, 11.32], [3.66, 1.75, 11.36], [-1.75, 4.74, 0.77], [-3.11, 7.1, 0.77], [-0.39, 7.1, 0.77], [0.95, 4.75, 0.78], [-3.09, 8.68, 2.9], [-1.74, 6.34, 2.92], [0.96, 6.34, 2.9], [-0.39, 8.68, 2.9], [-3.08, 7.15, 5.06], [-1.73, 4.8, 5.06], [0.98, 4.81, 5.07], [-0.38, 7.15, 5.05], [-1.72, 6.4, 7.2], [-3.06, 8.73, 7.19], [-0.36, 8.73, 7.2], [0.98, 6.43, 7.17], [-3.03, 7.2, 9.35], [-1.76, 4.85, 9.29], [1.05, 4.91, 9.23], [-0.38, 7.16, 9.34], [-1.8, 6.43, 11.72], [-2.98, 8.87, 11.39], [-0.34, 8.79, 11.35], [1.05, 6.61, 11.4], [3.66, 4.74, 0.77], [2.29, 7.1, 0.77], [5.02, 7.1, 0.77], [6.36, 4.75, 0.77], [2.32, 8.69, 2.9], [3.67, 6.34, 2.91], [6.37, 6.34, 2.91], [5.02, 8.68, 2.91], [2.32, 7.16, 5.05], [3.68, 4.8, 5.05], [6.39, 4.81, 5.06], [5.04, 7.15, 5.06], [3.69, 6.4, 7.15], [2.34, 8.76, 7.19], [5.04, 8.72, 7.19], [6.39, 6.42, 7.2], [2.39, 7.24, 9.28], [3.74, 4.89, 9.26], [6.43, 4.89, 9.28], [5.1, 7.23, 9.37], [3.67, 6.44, 11.38], [2.4, 8.82, 11.35], [6.08, 7.34, 11.87], [-0.11, 4.31, 11.45]]}, "run_times": ["search for forms and paths on the learned potential PET-OMAD, 7 runs (155 to 156 atoms): 2 to 122 s each on 8 vCPUs (AMD EPYC, Intel Xeon).", "search for forms and paths on the learned potential PET-OMAD, 2 runs (155 to 157 atoms): 1,320 to 4,621 s each on 16 vCPUs (AMD EPYC).", "force constants on the learned potential PET-OMAD, from which DFT's optimiser starts, 4 runs (155 to 156 atoms): 26 to 87 s each on 8 vCPUs (AMD EPYC, Intel Xeon).", "r²SCAN relaxations of forms, paths and saddles in the DFT code, 6 runs (155 to 156 atoms): 12 to 155 s each on one H100.", "r²SCAN single point, with a search for lower electronic states, in the DFT code, 6 runs (155 to 156 atoms): 44 to 49 s each on one H100.", "PBEsol stresses of the perfect crystal, for its lattice, in the DFT code (2 atoms): 13 s on 16 vCPUs (AMD EPYC).", "PBEsol single point, with a search for lower electronic states, in the DFT code, 3 runs (155 to 156 atoms): 22 to 24 s each on one H100.", "RPBE stresses of the perfect crystal, for its lattice, in the DFT code (2 atoms): 13 s on 16 vCPUs (AMD EPYC).", "RPBE single point, with a search for lower electronic states, in the DFT code, 3 runs (155 to 156 atoms): 25 to 29 s each on one H100.", "r²SCAN single point, with a search for lower electronic states, in the DFT code (156 atoms): 41 s on one H200.", "PBEsol single point, with a search for lower electronic states, in the DFT code (156 atoms): 254 s on 16 vCPUs (AMD EPYC).", "RPBE single point, with a search for lower electronic states, in the DFT code (156 atoms): 266 s on 16 vCPUs (AMD EPYC).", "search for forms and paths on the learned potential PET-MAD, 7 runs (95 to 97 atoms): 2 to 2,544 s each on 8 vCPUs (AMD EPYC, Intel Xeon).", "r²SCAN relaxations of forms, paths and saddles in the DFT code, 8 runs (95 to 96 atoms): 235 to 656 s each on 8 vCPUs (AMD EPYC 9755).", "r²SCAN single point, with a search for lower electronic states, in the DFT code, 8 runs (95 to 96 atoms): 676 to 1,275 s each on 8 vCPUs (AMD EPYC, AMD EPYC 9755, Intel Xeon 6975P-C).", "PBEsol single point, with a search for lower electronic states, in the DFT code, 4 runs (95 to 96 atoms): 264 to 820 s each on 8 vCPUs (AMD EPYC, AMD EPYC 9755).", "RPBE single point, with a search for lower electronic states, in the DFT code, 4 runs (95 to 96 atoms): 291 to 638 s each on 8 vCPUs (AMD EPYC, AMD EPYC 9755)."]}